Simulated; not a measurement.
{"formula": "LiHgNpCl6", "space_group": "P312", "property": "refractive index and optical absorption", "method": {"name": "r²SCAN+rVV10 by independent particles, moved to HSE06's gap, without excitons, local fields, phonons or spin–orbit coupling", "program": "dft", "known_error": "In our test on PbTe, whose gap spin–orbit coupling nearly closes, this method falsely made it a solar cell of 28% efficiency."}, "notes": ["Spin–orbit coupling, which is left out, splits a partly filled f shell, and may change the gap and this spectrum markedly.", "The onsets share the error of HSE06's gap. We have no test on such magnets, and in our tests on four magnetic dioxides of actinides HSE06 missed the measured gap by 0.3 eV on average.", "The remaining notes are on the crystal's structure and ground state.", "A partly filled 5f shell has several states in r²SCAN, and a calculation can end in one that is up to 0.1 eV per atom above the lowest, with another gap and another ranking of the magnetic orders.", "The ground state's moments on neptunium are the spins alone, without the orbital moments that spin–orbit coupling brings. The real moments on neptunium, and their order, may be quite different, or they may vanish.", "r²SCAN puts the filled 5f levels of neptunium too high and the empty ones too low, so the real gap may be much wider than r²SCAN's, as it was by 1.5 to 2 eV in our tests of three dioxides.", "The ground state's two gaps alone don't show whether spin–orbit coupling has inverted the bands.", "With spin–orbit coupling a gap in r²SCAN+rVV10 is usually too narrow, unless the bands are inverted, so it needn't be nearer the real one than the gap without.", "r²SCAN+rVV10 can choose the wrong magnetic order, or give one to a crystal that really has none."], "caution": "Some of these results are doubtful; see the notes after them.", "values": {"refractive_index_at_long_wavelengths": 2.03, "electronic_permittivity": 4.11, "refractive_index_at_589_nm": 2.61, "refractive_index_at_589_nm_by_polarisation": {"across c": 2.56, "along c": 2.72}, "birefringence_at_long_wavelengths": 0.035, "birefringence_at_589_nm": 0.162, "abbe_number": null, "onset_of_direct_absorption_at_1_per_μm_eV": 1.88, "onset_above_band_gap_eV": 0.12, "onset_of_direct_absorption_at_10_per_μm_eV": 2.09, "direct_absorption_at_589_nm_per_μm": 11, "efficiency_of_an_ideal_solar_cell_0.5_μm_thick_by_direct_absorption_percent": 20.9}, "structure": {"cell": {"a": 6.593, "c": 6.009}, "sites": [["Li", "1a", 0, 0, 0], ["Hg", "1d", "1/3", "2/3", 0.5], ["Np", "1e", "2/3", "1/3", 0], ["Cl", "6l", 0.3158, -0.0018, 0.252]], "relaxed_in": "r²SCAN+rVV10", "starting_structure": "a calculated one from the Alexandria database"}, "ground_state": {"method": "r²SCAN+rVV10", "program": "dft", "energy_above_hull_meV_per_atom": 92, "magnetic_order": "antiferromagnetic", "kind_of_order_is_decided_in_this_method": false}, "notes_on_the_results": {"notes": ["Spin–orbit coupling takes much of r²SCAN+rVV10's gap, so this spectrum, which lacks it, may be far from the real one.", "Every transition is moved up by 1.13 eV, which makes the least direct gap 1.85 eV, as in HSE06. The band gap in HSE06 is 1.76 eV, and without phonons nothing is absorbed between the two.", "The transition across r²SCAN+rVV10's least direct gap is weak: its Kane energy 2|p|²/m is 0.04 eV, as a mean over polarisations (0.05 across c and 0.00 along c). No transition at that point up to 3.0 eV higher has a mean Kane energy of 1 eV.", "The polarisations' onsets lie close together: their spread, from where one reaches 1 per μm to where all do, is 0.04 eV.", "Up to 9 eV, the mean ε₂, smoothed by 0.1 eV, has peaks of 3.7 at 2.3 eV, 2.5 at 5.8 eV, 3.6 at 7.4 eV and 3.0 at 8.0 eV.", "Light of 589 nm lies above the direct gap, so the index there is the real part of a complex one, which we haven't tested and which can change fast with the wavelength. The mean index doesn't rise from 656 nm to 486, where it is 2.45 and 1.52, so it has no Abbe number.", "Sunlight (AM1.5G) offers 20.7 mA/cm² above the band gap of 1.76 eV, of which a film 500 nm thick on a mirror, with no reflection at its front, absorbs 15.6 by direct transitions. With only the radiative loss of a perfect absorber with that gap, a film's efficiency would be 20.9%. That is as uncertain as the absorption near the edge.", "The shift exceeds the gap that it corrects, so the strength of the absorption near the edge is uncertain. Where that absorption is strong, the index is uncertain too, even at long wavelengths. In a magnet one shift for all transitions is crude, and those within an ion's own shell, which colour many such crystals, are missing. With Np, spin–orbit coupling could lower the edge by anything from almost nothing to about 1.2 eV, and no value from this spectrum is corrected for that. If p, d or f levels of Hg and Np form a band edge, spin–orbit coupling mixes them, which can brighten a weak or forbidden transition, though not one that parity forbids. r²SCAN+rVV10 misplaces the f levels of Np, so the transitions from or to them are unreliable.", "The remaining notes are on the crystal's structure and ground state.", "The crystal's relaxation moved far from the starting structure.", "The crystal's strongest bonds, judged by their lengths, formed layers before its relaxation, and now form a three-dimensional network.", "Its orders lie further apart than couplings of spins could put them, mostly by their fillings of the 5f orbitals, so the order is in doubt."]}, "run_times": {"this_property": ["HSE06 single point with band energies, 2 runs (18 atoms, 18 k-points, bands at 6 k-points, spin-polarised): 8.6 to 10 min each on 16 vCPUs (Intel Xeon).", "PBEsol+U single point, 2 runs (18 atoms, 12 k-points, spin-polarised): 11 to 41 s each on 4 vCPUs (Intel Xeon).", "PBEsol+U single point (18 atoms, 12 k-points, spin-polarised): 44 s on 16 vCPUs (Intel Xeon).", "PBEsol+U search for the lowest filling of the orbitals (18 atoms, 12 k-points, spin-polarised, light settings): 4.2 min on 4 vCPUs (Intel Xeon).", "r²SCAN+rVV10 single point with independent-particle optics, 2 runs (18 atoms, 96 k-points, spin-polarised): 14 min (1 k-point for the optics, 51 empty bands) and 51 min (107 empty bands, k·p interpolation between the k-points) on 16 vCPUs (Intel Xeon).", "Together these used 23 vCPU-hours."]}}